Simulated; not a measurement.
{"formula": "Sb2Te3", "space_group": "R-3m", "property": "the cohesive energy, and the share of it that comes from correlation", "method": {"name": "AFQMC on cohesion, starting from the crystal as relaxed in r²SCAN+rVV10", "program": "Our DFT code; VASP 6.6.1", "as_run": ["Our DFT code calculated the energy by auxiliary-field quantum Monte Carlo (AFQMC) for the structure that r²SCAN+rVV10 relaxed, in a supercell of 20 atoms at one k-point, with a basis made from PBEsol's orbitals. VASP carried it to the infinite crystal by the random-phase approximation (RPA) on Hartree–Fock orbitals."], "by_quantity": ["cohesive energy: AFQMC"], "in_general": "Auxiliary-field quantum Monte Carlo (AFQMC), without a constraint, in a supercell of up to 168 electrons, carried to the infinite crystal by Hartree–Fock and the random-phase approximation (RPA). It leaves out vibrations and spin–orbit coupling. Our DFT code does the random walk, with harder atomic datasets than a ground state's, at their own cutoff. VASP gives Hartree–Fock and the RPA. Our own scripts choose the supercells, extrapolate in the basis and the k-mesh, and add the parts.", "caveats": ["The error is judged from tests against measurements, the walk's noise and the supercell's shape."]}, "notes": ["Our DFT code calculated the energy by auxiliary-field quantum Monte Carlo (AFQMC) for the structure that r²SCAN+rVV10 relaxed, in a supercell of 20 atoms at one k-point, with a basis made from PBEsol's orbitals. VASP carried it to the infinite crystal by the random-phase approximation (RPA) on Hartree–Fock orbitals.", "All of these leave out spin–orbit coupling, which lowers a free atom of Te. That would make a measured cohesive energy lower by up to 0.16 eV per atom, which the error doesn't include.", "The error is judged from tests against measurements, the walk's noise and the supercell's shape. Much of it cancels between two forms of one formula, whose corrections have differed by about 0.02 eV per atom in our runs. The walk had 364 orbitals, and was carried to a complete basis by walking with more for each electron in a cell of 5 atoms."], "caution": "Some of these results are doubtful; see the notes after them.", "structure": {"cell": {"a": 4.284, "c": 31}, "sites": [["Sb", "6c", 0, 0, 0.3971], ["Te", "3a", 0, 0, 0], ["Te", "6c", 0, 0, 0.2148]], "relaxed_in": "r²SCAN+rVV10", "starting_structure": "a measured one from the Crystallography Open Database"}, "values": {"cohesive_energy_by_AFQMC_in_eV_per_atom": 2.71, "correction_by_AFQMC_to_the_cohesive_energy_in_eV_per_atom": -0.04, "share_of_the_cohesive_energy_that_comes_from_correlation_in_%": 91}, "notes_on_the_results": {"notes": ["Cohesive energy by AFQMC: 2.71 ± 0.08 eV per atom, from free atoms that are calculated in the same way, without zero-point motion.", "r²SCAN+rVV10 itself gives 2.75 eV per atom, so the correction by AFQMC is −0.04 ± 0.08.", "That correction is no more than its error, so it doesn't settle whether the two methods disagree.", "On the same structure, Hartree–Fock gives 0.24 eV per atom, and with the RPA's correlation on its orbitals it gives 2.08. The walk adds 0.63 to that, since the RPA overstates the free atoms' correlation more than the crystal's. So correlation gives 91 ± 1% of the cohesive energy."], "on_the_method": {"uncertainty_of_the_calculation": {"cohesive energy": "0.08 eV per atom"}}}, "run_times": {"this_calculation": ["Our DFT code, PBEsol ground state (5 atoms, 32 k-points): 3 s on 4 vCPUs (Intel Xeon).", "Our DFT code, free-projection AFQMC energy with its PBEsol orbitals, 2 runs (1 k-point): 47 min (5 atoms, 28 correlated electrons, 322 orbitals, statistical error of 2.5 meV per atom) and 92 min (20 atoms, 112 correlated electrons, 364 orbitals, statistical error of 1.4 meV per atom) on 32 vCPUs (Intel Xeon).", "Our DFT code, free-projection AFQMC energy with its PBEsol orbitals, 2 runs (5 atoms, 1 k-point, 28 correlated electrons): 1.8 min (91 orbitals, statistical error of 1.2 meV per atom) and 12 min (168 orbitals, statistical error of 2.4 meV per atom) on 16 vCPUs (Intel Xeon)."]}}